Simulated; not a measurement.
{"formula": "La4Ir2Se", "space_group": "R-3m", "property": "one free layer's structure and bands, and the energy to peel it off the crystal", "method": {"name": "r²SCAN+rVV10", "program": "dft", "known_error": "In our tests its exfoliation energies lay within the wide scatter of measurements for three crystals and 35% under the one measurement for a fourth, and of gapless layers only graphene has been compared, whose work function it put 0.3 eV too low."}, "notes": ["The layer's values leave out spin–orbit coupling.", "The layer was relaxed with about 14 Å of vacuum between its images, keeping its symmetry, and wasn't tested for distortions or unstable vibrations. Its cell is converged to about 0.3% by its stress, with any steps made between relaxations in fixed cells.", "The space group and the ground state are the bulk crystal's, as are the sizes of the errors in the later notes, though their warnings about the method hold for the layer too."], "caution": "Some of these results are doubtful; see the notes after them.", "structure": {"free_layer": {"layer_group_in_its_standard_setting": "p-3m1", "cell": {"a": 4.21, "b": 4.21, "gamma": 120.0}, "columns": ["element", "x", "y", "height_Å"], "atoms": [["La", 0.0, 0.0, -5.096], ["La", 0.3333, 0.6667, -1.999], ["La", 0.6667, 0.3333, 1.999], ["La", 0.0, 0.0, 5.096], ["Ir", 0.6667, 0.3333, -3.69], ["Ir", 0.3333, 0.6667, 3.69], ["Se", 0.0, 0.0, 0.0]], "relaxed_in": "r²SCAN+rVV10"}, "bulk_crystal": {"cell": {"a": 4.21, "c": 40.967}, "sites": [["La", "6c", 0, 0, 0.1246], ["La", "6c", 0, 0, 0.2846], ["Ir", "6c", 0, 0, 0.4228], ["Se", "3a", 0, 0, 0]], "relaxed_in": "r²SCAN+rVV10", "starting_structure": "a calculated one from the Alexandria database"}}, "values": {"exfoliation_energy_meV_per_Å2": 50.2, "exfoliation_energy_meV_per_atom": 110, "exfoliation_energy_from_a_better_stacking_meV_per_Å2": 51.4, "layer_band_gap_eV": 0.0, "layer_states_at_fermi_level_per_eV_per_atom": 0.51, "layer_work_function_eV": 2.62, "layer_magnetic_order": "none", "layer_thickness_between_outermost_nuclei_Å": 10.19, "layer_strain_when_freed_percent": 0.0, "layer_spacing_in_the_crystal_Å": 13.66, "shortest_contact_between_layers_Å": 4.22}, "ground_state": {"method": "r²SCAN+rVV10", "program": "dft", "energy_above_hull_meV_per_atom": 27, "magnetic_order": "none"}, "notes_on_the_results": {"notes": ["Those differ slightly, which adds to the error of any difference between the runs, and can by itself fail a check.", "By an estimate from runs of rigid layers, the crystal would gain 1.2 meV/Å² by sliding its layers to another stacking.", "The shortest contact between the crystal's layers is La–La, which may be partly a chemical bond, unlike those in the van der Waals crystals of our tests."]}, "run_times": {"this_property": ["r²SCAN+rVV10 single point, 6 runs (7 atoms, 845 k-points): 18 to 31 s each on 16 vCPUs (AMD EPYC), summing to 2.1 min.", "r²SCAN+rVV10 single point, 2 runs (7 atoms, 169 k-points, cell with vacuum): 25 to 28 s each on 4 vCPUs (AMD EPYC).", "r²SCAN+rVV10 single point, 2 runs (7 atoms, 169 k-points, spin-polarised, cell with vacuum): 28 to 33 s each on 16 vCPUs (AMD EPYC).", "r²SCAN+rVV10 relaxation in a fixed cell (7 atoms, 169 k-points, cell with vacuum, 5 steps): 43 s on 16 vCPUs (AMD EPYC).", "r²SCAN+rVV10 single point with band energies (7 atoms, 169 k-points, bands at 100 k-points, cell with vacuum): 16 s on 16 vCPUs (AMD EPYC).", "Together these used 69 vCPU-minutes."]}}